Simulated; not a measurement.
{"formula": "CaCr2O7", "space_group": "P2_1", "property": "relaxed structure and formation energy", "method": {"name": "r²SCAN", "program": "dft", "known_error": "On oxides and halides in our tests, it missed measured formation enthalpies by 0.07 eV per atom and volumes by 1% on average. Its competing phases and elements may have used any of our builds. Put on one zero, their energies agreed within 0.13 meV per atom in nine of ten, but about one magnetic run in fifty ended in another state."}, "notes": ["The hull is built from a list of measured and predicted phases of these elements, in the same method. Most of those were relaxed by a learned potential and then loosely by DFT, which in a few left the potential's cell as it was.", "In our tests the cohesive energies of 22 transition metals missed by 0.4 eV per atom on average, and a compound carries its elements' errors in proportion.", "A label such as Cr1 counts that element's sites, in the structure's order.", "The formation energy is relative to fcc Ca, antiferromagnetic bcc Cr and O₂ molecules.", "In a chromate or an alkali metal's vanadate, the gap in r²SCAN can be too wide, as four were by 15 to 23% in our tests."], "caution": "Some of these results are doubtful; see the notes after them.", "values": {"formation_energy_eV_per_atom": -2.147, "energy_above_hull_meV_per_atom": 41, "cohesive_energy_eV_per_atom": 5.04, "band_gap_eV": 2.54, "gap_is_direct": false, "least_direct_gap_eV": 2.55, "density_g_per_cm3": 2.49, "volume_Å3_per_atom": 17.04, "magnetic_order": "none", "dimensions_of_bonding": 3, "is_polar": true, "nearest_neighbours_Å": {"Cr–O": 1.57, "Ca–O": 2.28}, "neighbours": {"Ca": "7 O at 2.28 to 2.51 Å [CaO₇ pentagonal bipyramid]", "Cr1 and Cr2": "4 O at 1.57 to 1.80 Å [CrO₄ tetrahedron, uneven bonds, angles 105 to 112°]", "O1 and O4": "1 Cr at 1.63 Å and 2 Ca at 2.37 to 2.51 Å", "O2, O3 and O7": "1 Cr at 1.60 to 1.62 Å and 1 Ca at 2.28 to 2.42 Å", "O5": "2 Cr at 1.71 and 1.80 Å (132° apart)", "O6": "1 Cr at 1.57 Å"}, "shortest_distances_of_other_pairs_Å": {"Ca–Cr": 3.14, "Cr–Cr": 3.21, "Ca–Ca": 4.0}, "lowest_mixture_of_other_formulas": [{"formula": "CaCrO4", "space_group": "I4_1/amd", "share_of_atoms": 0.6, "formation_energy_eV_per_atom": -2.529, "structure_is_from": "the Materials Project"}, {"formula": "Cr5O12", "space_group": "Pbcn", "share_of_atoms": 0.34, "formation_energy_eV_per_atom": -1.969, "structure_is_from": "the Materials Project"}, {"formula": "O2", "space_group": "C2/m", "share_of_atoms": 0.06, "formation_energy_eV_per_atom": -0.028, "structure_is_from": "the Materials Project"}], "energy_above_that_mixture_meV_per_atom": 41}, "structure": {"cell": {"a": 7.214, "b": 7.249, "c": 6.744, "beta": 104.86}, "sites": [["Ca", "2a", 0.0325, 0, 0.1294], ["Cr", "2a", 0.0872, 0.502, 0.3526], ["Cr", "2a", 0.4291, 0.587, 0.7512], ["O", "2a", 0.0364, 0.6785, 0.1978], ["O", "2a", 0.0466, 0.9976, 0.492], ["O", "2a", 0.2919, 0.5148, 0.8904], ["O", "2a", 0.052, 0.3227, 0.2019], ["O", "2a", 0.32, 0.51, 0.4936], ["O", "2a", 0.435, 0.8035, 0.7506], ["O", "2a", 0.3572, 1.0007, 0.1752]], "relaxed_in": "r²SCAN", "before_relaxation": {"source": "a calculated one from the Materials Project", "space_group": "P2_1", "cell": {"a": 6.904, "b": 7.142, "c": 8.146, "beta": 109.21}, "sites": [["Ca", "2a", 0.1234, 0, 0.1575], ["Cr", "2a", 0.1023, 0.5188, 0.2891], ["Cr", "2a", 0.328, 0.5512, 0.7001], ["O", "2a", 0.0629, 0.653, 0.1102], ["O", "2a", 0.1107, 0.9917, 0.6782], ["O", "2a", 0.125, 0.442, 0.7176], ["O", "2a", 0.1837, 0.3111, 0.2517], ["O", "2a", 0.2706, 0.6262, 0.4771], ["O", "2a", 0.3806, 0.7273, 0.8277], ["O", "2a", 0.468, 0.9149, 0.2523]]}}, "notes_on_the_results": {"notes": ["DFT reaches this structure both by itself and after a learned potential has taken the relaxation's first steps. No distortion of lower symmetry was looked for, except any that an order of spins or orbitals brings, so the crystal may be unstable against one.", "The crystal's relaxation moved far from the starting structure.", "Through its 7 O, Ca shares edges with 2 Ca and 1 Cr, and corners with 5 Cr. Through its 4 O, Cr1 shares an edge with 1 Ca, and corners with 3 Ca and 1 Cr (Cr–O–Cr 132°). Through its 4 O, Cr2 shares corners with 2 Ca and 1 Cr (Cr–O–Cr 132°).", "No lower state came from starting with parallel or opposed spins.", "The band gap is indirect, from Γ to the zone-boundary point k = (0, 0, 0.5). The least direct gap lies at the zone-boundary point k = (0, 0, 0.5). Here k is in the reciprocal axes of the conventional cell."]}, "run_times": {"relaxation_and_ground_state": ["The learned potential PET-OMat, first guess at the structure, which DFT may not use (20 atoms): 22 s on 4 vCPUs (AMD EPYC).", "r²SCAN single point, 3 runs (20 atoms): from 16 s (3×3×3 k-mesh, light settings) to 47 s (30 k-points, spin-polarised) on 4 vCPUs (Intel Xeon), summing to 1.7 min.", "r²SCAN single point, 7 runs: from 9 s (20 atoms, 120 k-points) to 20 s (20 atoms, 48 k-points, spin-polarised, light settings) on 16 vCPUs, summing to 98 s.", "r²SCAN relaxation, 3 runs (20 atoms): from 7 s (3×3×3 k-mesh, 2 steps) to 25 s (30 k-points, 6 steps) on 16 vCPUs, summing to 47 s.", "r²SCAN single point with band energies, 2 runs (20 atoms, 30 k-points): 14 s (bands at 89 k-points) and 20 s (bands at 34 k-points) on 16 vCPUs.", "Together these used 56 vCPU-minutes."]}}